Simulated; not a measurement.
{"formula": "K2HfH6", "space_group": "P-62m", "property": "point defect", "of": {"defect": "Ba on K's site"}, "method": {"name": "HSE06 supercell at one k-point, with the atoms held where r²SCAN left them after a search in PBEsol, and corrected for its size", "program": "VASP 6.6.1, with our DFT code for the band gap and the permittivities, and pydefect 0.10.1 for the correction"}, "notes": ["Charges from +1 to −1 were calculated, in a supercell of 81 atoms whose images lie 9.8 Å apart. There, at one mean-value k-point, away from Γ, VASP relaxed eleven defect structures with PBEsol, and then, with r²SCAN, the best at each charge that the defect held. A relaxation stops, often at its first step in the second functional, once it is predicted to gain under 4 meV more in the first or 8 meV in the second, and that gain is counted. One that runs out of steps may have up to 50 meV left. The size correction (after Kumagai and Oba) uses a static permittivity of 5.9 to 8.9 by axis.", "Each charge's spin was chosen at a k-point that splits degenerate levels, and in PBEsol unless another came close there, so a higher one may be the true one. Only the nearest neighbours are listed, so longer bonds may be left out.", "The remaining notes are on the crystal's structure and ground state.", "The gap in r²SCAN is typically 20 to 30% too narrow, by our tests."], "caution": "Some of these results are doubtful; see the notes after them.", "structure": {"cell": {"a": 6.318, "c": 3.257}, "sites": [["K", "2c", "1/3", "2/3", 0], ["Hf", "1b", 0, 0, 0.5], ["H", "3f", 0.1972, 0, 0], ["H", "3g", 0.6916, 0, 0.5]], "relaxed_in": "r²SCAN", "starting_structure": "a guess, made by putting other elements into another crystal's structure, and relaxing or resizing it with learned potentials"}, "values": {"host_band_gap_eV": 4.88, "stable_charges": [1, 0, -1], "transition_levels": [{"charges": "+1/0", "above_valence_band_eV": 4.14, "below_conduction_band_eV": 0.75}, {"charges": "0/-1", "above_valence_band_eV": 4.68, "below_conduction_band_eV": 0.21}]}, "ground_state": {"method": "r²SCAN", "program": "our DFT code", "energy_above_hull_meV_per_atom": 0, "magnetic_order": "none"}, "notes_on_the_results": {"notes": ["VASP then ran HSE06 on three of the defect's structures and on the perfect cell, with the atoms held. Those are the states that were stable in r²SCAN or might become so, and the hybrid hasn't tested any other charge. The valence-band top is the perfect cell's highest level, moved by r²SCAN's step from its k-point to the true top, and the gap of 4.9 eV is HSE06's by our DFT code. These values leave out spin–orbit coupling, which narrows the ground state's gap by 0.10 eV.", "As the Fermi level rises through the gap, the defect's charge goes from +1 to 0, then −1. (+1/0) lies 4.14 eV above the valence-band top and 0.75 eV below the conduction-band bottom. (0/−1) lies 4.68 eV above the valence-band top and 0.21 eV below the conduction-band bottom.", "Counting from the valence-band top, the study from r²SCAN's energies, in the same gap, has (+1/0) at 4.06 eV; (0/−1) at 4.60 eV. Not all of that study's levels are settled.", "At a charge of +1, it has 9 H at 2.60 to 2.65 Å, where K had 9 H at 2.64 to 2.73 Å. At a charge of 0, with one unpaired electron and 55% of the atoms' spin on three Hf and one Ba, it has 9 H at 2.52 to 2.78 Å, where K had 9 H at 2.64 to 2.73 Å. At a charge of −1, with two unpaired electrons and 67% of the atoms' spin on one Ba and six Hf, it has 9 H at 2.60 to 2.69 Å, where K had 9 H at 2.64 to 2.73 Å.", "In the study in r²SCAN, the last electron at a charge of −1 is bound hardly more deeply, if at all, than one that traps itself in the perfect crystal, which gains perhaps 0.20 eV with its self-interaction avoided. So it may belong or pass to the host, and that charge may not be stable. HSE06 often makes so wide a gap too narrow, by a few tenths of an eV or, in the widest, by over 2 eV, so levels may lie further from one edge or both than is given, and one just inside the true gap may be missed."], "on_the_method": {"known_error": "Twenty donors' levels were 0.13 eV from measured ones on average, but the eight deeper than 0.1 eV were 0.3 off and the worst 1.2."}}, "run_times": {"this_property": ["Our DFT code, r²SCAN single point (9 atoms, 112 k-points): 7 s on 4 vCPUs (Intel Xeon).", "Our DFT code, HSE06 single point with band energies (9 atoms, 54 k-points, bands at 4 k-points): 17 s on 16 vCPUs (Intel Xeon).", "Our DFT code, r²SCAN single point with band energies (9 atoms, 225 k-points, bands at 4 k-points): 13 s on 4 vCPUs (Intel Xeon).", "Our DFT code, r²SCAN DFPT Γ-point phonons, permittivity and Born charges with their ground state (9 atoms, 112 k-points, further k-points of its own for the field's response): 12 s on 16 vCPUs (Intel Xeon).", "pydefect, finite-size charge corrections, 13 runs: 2 to 4 s each on 4 vCPUs, summing to 33 s.", "Its runs, timed or not, include those on the perfect crystal, and the semilocal search for the defect's structures."]}}